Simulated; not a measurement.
{"formula": "LiHC2O2", "space_group": "P-1", "property": "Seebeck coefficient against doping and temperature", "of": {"carriers": "holes"}, "method": {"name": "Boltzmann equation at a constant relaxation time, on HSE06's bands with spin–orbit coupling", "program": "The DFT code and BoltzTraP2 26.3.1", "known_error": "In our only tests with gaps over 1 eV in r²SCAN, on three oxides and TiCoSb, whose gaps reach 2.2 eV, it fell short of all 14 measured coefficients, typically by a third. Our tests had bands that were fitted to HSE06's levels at fewer k-points."}, "notes": ["Each mass is that of one parabolic band with as many holes and the same conductivity or Seebeck coefficient.", "While one sign of carrier conducts, the coefficient depends on how the relaxation time changes with energy, and not on its length. The second set of values has scattering in proportion to the density of states, which in doped crystals missed measurements by more, nearly always falling short, and sometimes had the wrong sign.", "The highest power factor is sought among the dopings of 10¹⁷ to 10²¹ per cm³ that give the coefficient the carriers' own sign, and leave the Fermi level within 0.5 eV of the gap.", "Doping only moves the Fermi level in the static crystal's bands, which is crude at 10²¹ per cm³. Phonon drag and polarons are left out, and whether the crystal can be so doped or so heated isn't calculated.", "The remaining notes are on the crystal's structure and ground state.", "The gap in r²SCAN is typically 20 to 30% too narrow, by our tests."], "caution": "Some of these results are doubtful; see the notes after them.", "structure": {"cell": {"a": 3.329, "b": 4.932, "c": 7.445, "alpha": 77.04, "beta": 86.69, "gamma": 78.76}, "sites": [["Li", "2i", 0.0504, 0.3222, 0.3779], ["H", "2i", 0.3568, 0.3225, 0.9499], ["C", "2i", 0.3, 0.0619, 0.7527], ["C", "2i", 0.4175, 0.1058, 0.9323], ["O", "2i", 0.0968, 0.2726, 0.6457], ["O", "2i", 0.3971, 0.8182, 0.7165]], "relaxed_in": "r²SCAN", "starting_structure": "a measured one from the Crystallography Open Database"}, "values": {"net_doping_per_cm3": [1e+18, 1e+19, 1e+20, 1e+21], "seebeck_coefficient_microvolt_per_K": {"300 K": [726, 527, 329, 129], "600 K": [765, 567, 368, 163], "900 K": [785, 587, 388, 185]}, "seebeck_coefficient_with_scattering_by_density_of_states_microvolt_per_K": {"300 K": [744, 545, 349, 162], "600 K": [792, 594, 395, 189], "900 K": [799, 601, 402, 194]}, "seebeck_coefficient_by_axis_microvolt_per_K": {"best conducting": {"300 K": [730, 531, 333, 132], "600 K": [767, 568, 369, 164], "900 K": [783, 584, 385, 181]}, "second": {"300 K": [666, 468, 268, 55], "600 K": [715, 517, 318, 124], "900 K": [824, 626, 431, 268]}, "third": {"300 K": [657, 458, 259, 63], "600 K": [781, 583, 388, 240], "900 K": [976, 778, 582, 410]}}, "conductivity_over_relaxation_time_1e18_per_ohm_m_s": {"300 K": [0.01, 0.1, 1.0, 10], "600 K": [0.0097, 0.097, 0.96, 9.4], "900 K": [0.0089, 0.089, 0.88, 8.5]}, "conductivity_over_relaxation_time_by_axis_1e18_per_ohm_m_s": {"best conducting": {"300 K": [0.029, 0.29, 2.9, 29], "600 K": [0.028, 0.28, 2.8, 27], "900 K": [0.026, 0.26, 2.5, 25]}, "second": {"300 K": [0.0018, 0.018, 0.17, 1.1], "600 K": [0.001, 0.01, 0.1, 0.75], "900 K": [0.00089, 0.0089, 0.088, 0.8]}, "third": {"300 K": [0.00015, 0.0015, 0.014, 0.084], "600 K": [9.5e-05, 0.00095, 0.0093, 0.08], "900 K": [0.00014, 0.0014, 0.015, 0.16]}}, "fermi_level_below_the_valence_band_top_eV": {"300 K": [-0.16, -0.1, -0.04, 0.04], "600 K": [-0.37, -0.25, -0.13, 0.02], "900 K": [-0.58, -0.4, -0.22, -0.02]}, "conductivity_mass_in_electron_masses": {"300 K": [2.7, 2.7, 2.7, 2.8], "600 K": [2.9, 2.9, 2.9, 3.0], "900 K": [3.2, 3.2, 3.2, 3.3]}, "seebeck_mass_in_electron_masses": {"300 K": [6.0, 6.0, 5.9, 5.0], "600 K": [4.1, 4.1, 4.0, 3.5], "900 K": [3.2, 3.2, 3.2, 2.8]}, "highest_power_factor_over_relaxation_time_1e10_W_per_m_K2_s": {"300 K": 18, "600 K": 26, "900 K": 29}, "doping_at_that_power_factor_per_cm3": {"300 K": 6e+20, "600 K": 8e+20, "900 K": 9e+20}, "seebeck_coefficient_at_that_power_factor_microvolt_per_K": {"300 K": 180, "600 K": 188, "900 K": 192}, "gap_of_these_bands_eV": 4.6}, "ground_state": {"method": "r²SCAN", "program": "dft", "energy_above_hull_meV_per_atom": 159, "magnetic_order": "none"}, "notes_on_the_results": {"notes": ["HSE06's levels were calculated at every k-point. A rough fit to them, from r²SCAN's bands, served only to choose the first of those k-points.", "The bands have a gap of 4.60 eV, against a gap of 3.60 eV in r²SCAN with spin–orbit coupling.", "Within 0.3 eV of their top, the valence bands have maxima at the zone-boundary point k = (0, 0.5, 0) (one valley). Here k is in the reciprocal axes of the conventional cell. Valleys with a barrier of under 15 meV between them count as one. Where two bands cross, the interpolation can make the crossing look like a valley.", "The sums count the calculated bands' states within 1.2 eV of the band edges, with BoltzTraP2's limit on the Fermi function's argument (fd._FD_XMAX) set to 60. For the second set, our script finds the mean squared velocity at each energy in bins of 0.005 meV, on up to eight randomly shifted k-meshes.", "BoltzTraP2 interpolated the bands from 439 k-points that symmetry leaves distinct, and misses further points near the edges by about 1 meV. As a check, the sums were repeated with those further points in the interpolation, with other random shifts. That changes the given tables of Seebeck coefficients and conductivities by 1% or less, with a coefficient's size taken as at least 86 μV/K and at most 500.", "The values without an axis are for grains of all orientations side by side. In so low a symmetry the axes are the conductivity's principal ones, which are found anew at each doping and temperature. It can conduct under 5% as well along the second and along the third as it does at best, so the coefficient there is of little use."]}, "run_times": {"this_property": ["r²SCAN+SOC single point with band energies, 5 runs (12 atoms, 100 k-points): from 7 s (bands at 36 k-points) to 26 s (bands at 264 k-points) on 16 vCPUs, summing to 67 s.", "Gaussian-process model of a hybrid's correction to the bands, 5 runs: 2 to 5 s each on 4 vCPUs (AMD EPYC), summing to 16 s.", "HSE06+SOC single point with band energies, 4 runs (12 atoms, 64 k-points, light settings): from 31 s (bands at 20 k-points) to 42 s (bands at 28 k-points) on 16 vCPUs (AMD EPYC), summing to 2.4 min.", "HSE06+SOC single point with band energies, 4 runs (12 atoms, 64 k-points, light settings): from 5.5 min (bands at 40 k-points) to 12 min (bands at 248 k-points) on 16 vCPUs (Intel Xeon), summing to 37 min.", "BoltzTraP2, band interpolation and Boltzmann transport, 2 runs (12 atoms, 7 bands): 15 s (479 irreducible k-points) and 16 s (439 irreducible k-points) on 4 vCPUs (AMD EPYC).", "BoltzTraP2, band interpolation and search for valleys (12 atoms, 7 bands, 439 irreducible k-points): 2 s on 4 vCPUs (AMD EPYC).", "Together these used 11 vCPU-hours."]}}